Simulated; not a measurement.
{"formula": "Th2NBr3", "space_group": "C2/m", "property": "refractive index and optical absorption", "method": {"name": "r²SCAN+rVV10 by independent particles, moved to HSE06's gap, without excitons, local fields, phonons or spin–orbit coupling", "program": "dft", "known_error": "We have no test on magnets, and in our tests on 54 other crystals with direct gaps over 1.2 eV, it missed the refractive index measured below the gap by 3% on average."}, "notes": ["In a magnet one shift for all transitions is crude, and those within an ion's own shell, which colour many such crystals, are missing.", "The onsets share the error of HSE06's gap. We have no test on such magnets, and in our tests on 44 magnetic insulators of 3d metals HSE06 missed the measured gap by 0.7 eV on average.", "Coordinates of k are in the reciprocal axes of the conventional cell.", "The remaining notes are on the crystal's structure and ground state.", "r²SCAN+rVV10 can choose the wrong magnetic order, or give one to a crystal that really has none."], "caution": "The crystal's structure or ground state is in some doubt; see the notes after the results.", "structure": {"cell": {"a": 16.978, "b": 4.063, "c": 10.924, "beta": 119.65}, "sites": [["Th", "4i", 0.0855, 0, 0.448], ["Th", "4i", 0.3766, 0, 0.2338], ["N", "4i", 0.074, 0, 0.6533], ["Br", "4i", 0.164, 0, 0.0095], ["Br", "4i", 0.257, 0, 0.3722], ["Br", "4i", 0.4558, 0, 0.7954]], "relaxed_in": "r²SCAN+rVV10", "starting_structure": "a calculated one from the Alexandria database"}, "values": {"refractive_index_at_long_wavelengths": 2.97, "electronic_permittivity": 8.83, "refractive_index_at_589_nm": 2.57, "refractive_index_at_589_nm_by_polarisation": {"at 22° from a": 1.98, "at 52° from c": 2.49, "along b": 3.23}, "birefringence_at_long_wavelengths": 0.41, "birefringence_at_589_nm": 1.252, "abbe_number": null, "onset_of_direct_absorption_at_1_per_μm_eV": 0.85, "onset_above_band_gap_eV": 0.08, "onset_of_direct_absorption_at_10_per_μm_eV": 0.94, "direct_absorption_at_589_nm_per_μm": 17, "efficiency_of_an_ideal_solar_cell_0.5_μm_thick_by_direct_absorption_percent": 23.3}, "ground_state": {"method": "r²SCAN+rVV10", "program": "dft", "energy_above_hull_meV_per_atom": 62, "magnetic_order": "antiferromagnetic"}, "notes_on_the_results": {"notes": ["Every transition is moved up by 0.17 eV, which makes the least direct gap 0.85 eV, as in HSE06. The band gap in HSE06 is 0.77 eV, and without phonons nothing is absorbed between the two.", "The transition across r²SCAN+rVV10's least direct gap, at a point near k = (1, 0.26, 0), is weak: its Kane energy 2|p|²/m is 0.15 eV, as a mean over polarisations. No transition at that point up to 3.0 eV higher has a mean Kane energy of 1 eV. But absorption is strong just above that gap, so the transition across the least direct gap doesn't describe the edge.", "Up to 8 eV, the mean ε₂, smoothed by 0.1 eV, has peaks of 6.4 at 1.0 eV, 4.7 at 2.3 eV, 2.3 at 3.6 eV and 6.6 at 6.3 eV.", "Light of 589 nm lies above the direct gap, so the index there is the real part of a complex one, which we haven't tested and which can change fast with the wavelength. The mean index doesn't rise from 656 nm to 486, where it is 2.59 and 2.05, so it has no Abbe number.", "Sunlight (AM1.5G) offers 56.6 mA/cm² above the band gap of 0.77 eV, of which a film 500 nm thick on a mirror, with no reflection at its front, absorbs 52.3 by direct transitions. With only the radiative loss of a perfect absorber with that gap, a film's efficiency would be 23.3%.", "The remaining notes are on the crystal's structure and ground state.", "Where a spin is spread over several atoms, as here, the gap in r²SCAN+rVV10 was typically about half of HSE06's in our tests."]}, "run_times": {"this_property": ["HSE06 single point with band energies (12 atoms, 24 k-points, bands at 4 k-points, spin-polarised): 34 s on 16 vCPUs (AMD EPYC).", "r²SCAN+rVV10 single point with independent-particle optics (12 atoms, 120 k-points, 157 bands, k·p interpolation between the k-points, spin-polarised): 2.3 min on 16 vCPUs (Intel Xeon).", "r²SCAN+rVV10 single point with independent-particle optics (12 atoms, 120 k-points, 1 k-point for the optics, 67 empty bands, spin-polarised): 55 s on 16 vCPUs (AMD EPYC).", "Together these used 61 vCPU-minutes."]}}